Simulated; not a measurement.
{"formula": "Yb2FeS4", "space_group": "Fd-3m", "property": "lattice thermal conductivity", "of": {"temperature_K": 300}, "method": {"name": "the phonons' Boltzmann equation with three-phonon, four-phonon and isotope scattering but none by electrons or spins, and wave-like tunnelling between branches, on forces from r²SCAN", "program": "The DFT code, phono3py 4.13 and FourPhonon 1.3, with our own scripts for the force constants", "known_error": "In our test on six metals, against the lattice's part in published calculations that have the electrons' scattering, three came within 15% and three were about 2 to 4 times too high, and four carbides and nitrides that we checked for their high values were 4 to 9 times too high."}, "notes": ["The conductivity is a mean over directions, for the perfect lattice as it is at 0 K, whether or not that survives to this temperature.", "The force constants were fitted to the forces in 44 randomly displaced supercells, without the long-range forces of Born charges, which need a gap.", "The forces are those of the ferromagnetic state that was calculated, at 0 K. Heat that the spins carry is left out, and so is their scattering of phonons. That scattering would lower the lattice's part, above all where the spins are disordered.", "In r²SCAN the crystal has no gap, or one of under 0.1 eV. Heat that electrons carry, which is most of a good metal's, is left out, and so is their scattering of phonons. In our test, InAs, InSb and black phosphorus, whose calculated gaps are under 0.1 eV, came within 13% of their measured conductivities. Cu, TiC and θ-TaN came within 15% of the lattice's part in published calculations that have that scattering, but W was 4 times as high. Al was about 2 to 3.5 times as high as published even without it. TiN, HfN, TaC and NbC, which were checked for their high values, were 4 to 9 times as high as published lattice parts.", "The strongest bonds set the cubic forces' share, which says little of a loosely held atom.", "The carriers' medians are weighted by the heat that each mode carries, and that of the free path needn't be the product of the other two. These medians follow whichever modes still carry the heat, so more scattering can raise them.", "Branches are counted from the lowest at each wavevector.", "The phonons' mesh has 729 wavevectors, and a listed mode's share of the heat is that of all its equivalent wavevectors together. The modes nearest Γ also stand for the longer waves that the mesh misses, so their shares, and those of the lowest frequencies, depend on the mesh.", "Tunnelling between branches is in the conductivity, and is left out of the shares of the heat and of the medians.", "The heat capacity and the diffusivity too are the vibrations' alone.", "The supercells' electrons are smeared by 0.2 eV, which weakens any anomaly that comes from the Fermi surface.", "Wavevectors q are in the reciprocal axes of the conventional cell.", "The values leave out spin–orbit coupling.", "The remaining notes are on the crystal's structure and ground state.", "r²SCAN binds trivalent Yb too weakly, by about 0.6 eV for each Yb atom beyond its usual error, and divalent YbCl₂ by 0.4, in our tests against measurement. It also puts Yb's filled 4f levels too high, which narrows the gap of a compound of divalent Yb or closes it.", "r²SCAN can give a metal moments that are too large, or that the real one lacks, and can choose the wrong order."], "caution": "Some of these results are doubtful; see the notes after them.", "structure": {"origin_choice": 2, "cell": {"a": 10.84}, "sites": [["Yb", "16c", 0, 0, 0], ["Fe", "8b", 0.375, 0.375, 0.375], ["S", "32e", 0.2515, 0.2515, 0.2515]], "relaxed_in": "r²SCAN", "starting_structure": "a measured one from the Crystallography Open Database"}, "values": {"conductivity_W_per_m_K": 6.9, "isotopically_pure_conductivity_W_per_m_K": 7.0, "conductivity_in_100_nm_grains_W_per_m_K": 3.0, "frequency_below_which_heat_is_carried_in_100_nm_grains_cm-1": {"50%": 54, "90%": 105}, "percent_of_heat_by_the_lowest_three_branches_in_100_nm_grains": 49, "lattice_thermal_diffusivity_mm2_per_s": 4.1, "isochoric_heat_capacity_MJ_per_m3_K": 1.69, "heat_carriers": {"median_free_path_nm": 130, "median_speed_km_per_s": 2.3, "median_lifetime_ps": 46, "percent_of_heat_capacity_that_carries_half_the_heat": 0.47}, "frequency_below_which_heat_is_carried_cm-1": {"50%": 34, "90%": 83}, "percent_of_heat_by_frequency_cm-1": {"0 to 20": 20, "20 to 30": 24, "30 to 40": 11, "40 to 50": 11, "50 to 60": 9, "60 to 70": 5, "70 to 80": 6, "80 to 90": 7, "90 to 100": 2, "over 100": 5}, "percent_of_heat_by_branch": {"1": 22, "2": 25, "3": 22, "4": 5, "5": 1, "6": 9, "7 to 42": 16}, "modes_that_carry_the_most_heat": [{"branch": 3, "at": "q = (1/9, 1/9, 1/9)", "equivalent_wavevectors": 8, "frequency_cm-1": 27, "speed_km_per_s": 4.5, "lifetime_ps": 160, "percent_of_heat": 11.9}, {"branch": 2, "at": "q = (1/9, 1/9, 1/9)", "equivalent_wavevectors": 8, "frequency_cm-1": 14, "speed_km_per_s": 2.3, "lifetime_ps": 350, "percent_of_heat": 6.9}, {"branch": 1, "at": "q = (1/9, 1/9, 1/9)", "equivalent_wavevectors": 8, "frequency_cm-1": 14, "speed_km_per_s": 2.3, "lifetime_ps": 350, "percent_of_heat": 6.9}, {"branch": 3, "at": "q = (2/9, 0, 0)", "equivalent_wavevectors": 6, "frequency_cm-1": 30, "speed_km_per_s": 4.2, "lifetime_ps": 79, "percent_of_heat": 3.8}, {"branch": 3, "at": "q = (2/9, 2/9, 0)", "equivalent_wavevectors": 12, "frequency_cm-1": 43, "speed_km_per_s": 4.0, "lifetime_ps": 44, "percent_of_heat": 3.2}, {"branch": 2, "at": "q = (2/9, 0, 0)", "equivalent_wavevectors": 6, "frequency_cm-1": 17, "speed_km_per_s": 2.4, "lifetime_ps": 210, "percent_of_heat": 3.1}, {"branch": 1, "at": "q = (2/9, 0, 0)", "equivalent_wavevectors": 6, "frequency_cm-1": 17, "speed_km_per_s": 2.4, "lifetime_ps": 210, "percent_of_heat": 3.1}, {"branch": 1, "at": "q = (2/9, 2/9, 0)", "equivalent_wavevectors": 12, "frequency_cm-1": 22, "speed_km_per_s": 2.2, "lifetime_ps": 140, "percent_of_heat": 2.9}], "heat_capacity_weighted_anharmonic_linewidth_percent_of_frequency": 1.2, "cubic_forces_at_classical_thermal_displacements_percent_of_harmonic": 22, "four_phonon_percent_of_heat_carrying_phonons_scattering": 8, "tunnelling_percent_of_conductivity": 2}, "ground_state": {"method": "r²SCAN", "program": "dft", "energy_above_hull_meV_per_atom": 46, "magnetic_order": "ferromagnetic"}, "notes_on_the_results": {"notes": ["Its phonons live so long that scattering by electrons, which is left out, may well dominate. So the conductivity may be several times too high, and fall too fast with temperature.", "The conductivity would be 9% higher without four-phonon scattering, and unchanged in the relaxation-time approximation.", "Our own correction for the longest sound waves, which phono3py's mesh samples poorly, gives 17% of the conductivity.", "The grains' walls are taken to scatter every phonon. The conductivity in grains includes 0.13 W/(m K) of tunnelling, which was calculated again with the walls' scattering added to the modes' widths.", "By the fitted force constants, the lowest optical mode at Γ is 47 cm⁻¹, with 87% of its kinetic energy on Yb and 13% on S; and the lowest mode of the waves that double the cell, at L, is 43 cm⁻¹, moving the atoms mostly across the wavevector, with 85% of its kinetic energy on Yb and 15% on S. A mode can be low because its atoms are heavy, so these shares needn't show which atom is held most loosely.", "The fitted force constants give no imaginary phonon.", "Its harmonic spectrum, by frozen waves, isn't settled, since shifts of the atoms by about 0.003 Å changed the energy or the moments by more than harmonic forces allow. So its stability isn't known, and the same may have spoilt the numbers here.", "The remaining notes are on the crystal's structure and ground state.", "With an open 4f shell on Yb, the crystal may really have a gap: in our tests r²SCAN left none in NaYbS₂, to which HSE06 gave 2.2 eV.", "Spin–orbit coupling takes the ground state's density of states at the Fermi level from 1.01 to 1.45 per eV per atom. So large a change may come from a sharp peak, and is then unreliable."]}, "run_times": {"this_property": ["Drawing of randomly displaced supercells: 1 s on 4 vCPUs (AMD EPYC).", "r²SCAN single point, 48 runs (spin-polarised): from 67 s (42 atoms, 24 k-points) to 5.3 min (70 atoms, 30 k-points) on 16 vCPUs (AMD EPYC), summing to 1.7 h.", "phono3py and FourPhonon, phonon Boltzmann transport with three-phonon scattering and randomly sampled four-phonon processes, after a fit of force constants to given forces (14 atoms, 729 three-phonon q-points): 92 s on 16 vCPUs (Intel Xeon).", "Together these used 28 vCPU-hours."]}}